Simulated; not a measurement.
{"formula": "AlP", "space_group": "F-43m", "property": "relaxed structure and ground state", "method": {"name": "LAK", "program": "VASP 6.6.1", "in_general": "The crystal is relaxed with density functional theory in VASP, a plane-wave PAW code, using LAK, a meta-GGA functional, with spin. DFT starts from a learned potential's guess (PET-MAD or PET-OMat) where that lies near the starting structure, and from the starting structure too where the guess goes far. A few collinear magnetic orders are tried wherever a moment survives, and the relaxation keeps the starting symmetry unless such an order lowers it. All this is at 0 K, for perfectly ordered crystals, without zero-point energy, spin–orbit coupling, a Hubbard U or long-range dispersion forces. VASP gives the energies, forces and stresses, and our own optimiser moves the atoms and the cell, with the stress corrected for the finite cutoff."}, "values": {"volume_Å3_per_atom": 20.79, "density_g_per_cm3": 2.31, "formation_energy_eV_per_atom": -0.773, "band_gap_eV": 2.4, "least_direct_gap_eV": 4.39, "magnetic_order": "none"}, "structure": {"cell": {"a": 5.499}, "sites": [["Al", "4a", 0, 0, 0], ["P", "4c", 0.25, 0.25, 0.25]], "relaxed_in": "LAK", "starting_structure": "a measured one from the Crystallography Open Database", "before_relaxation": {"space_group": "F-43m", "cell": {"a": 5.451}, "sites": [["Al", "4a", 0, 0, 0], ["P", "4c", 0.25, 0.25, 0.25]]}}, "measured": ["Measured at an unlisted temperature: a = 5.451 Å (Wyckoff, Crystal Structures, volume 1, 1963; COD 9008831). That cell is probably in the old kX units, and so may be 0.2% too short. The relaxed volume is 2.7% larger."], "notes_on_the_results": {"notes": ["Relaxed AlP: space group F-43m, 2 atoms in the primitive cell, 20.79 Å³ per atom, 2.31 g/cm³", "Neighbours: Al has 4 P at 2.38 Å [AlP₄ tetrahedron]. P has 4 Al at 2.38 Å. The shortest Al–Al distance is 3.89 Å.", "Formation energy: −0.773 eV per atom, from fcc Al (space group Fm-3m) and black P (space group Cmce; measured enthalpies start from red P or else from white P, which lies higher).", "Magnetism: no moments survive from a start with parallel spins.", "Band gap (LAK): 2.40 eV, indirect, from Γ to X. The least direct gap is 4.39 eV, at Γ."]}, "run_times": {"this_calculation": ["The learned potential PET-MAD, first guess at the structure, which DFT may not use (2 atoms): 13 s on 4 vCPUs (AMD EPYC).", "VASP, LAK single point, 2 runs (2 atoms): 14 s (5×5×5 k-mesh, spin-polarised, light settings) and 15 s (8×8×8 k-mesh) on 4 vCPUs (Intel Xeon).", "The learned potential PET-OMat, finite-difference Hessian to precondition DFT's relaxation (2 atoms): 9 s on 4 vCPUs (AMD EPYC).", "VASP, LAK relaxation (2 atoms, 5×5×5 k-mesh, 3 steps): 32 s on 4 vCPUs (Intel Xeon).", "VASP, LAK single point with band energies (2 atoms, 6×6×6 k-mesh, bands at 117 k-points): 75 s on 4 vCPUs (Intel Xeon).", "Together these used 11 vCPU-minutes."]}}